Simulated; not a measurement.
{"formula": "Ca6SiBi2", "space_group": "P-62m", "property": "a calculation that gave no result", "of": {"calculation": "magnetocrystalline anisotropy", "settings": {"functional": "r2SCAN", "self-consistent": false}}, "method": {"name": "magnetocrystalline anisotropy, for the crystal as relaxed in r²SCAN+rVV10", "program": "dft"}, "caution": "The crystal's structure or ground state is in some doubt; see the notes after the results.", "structure": {"cell": {"a": 8.328, "c": 4.605}, "sites": [["Ca", "3f", 0.3975, 0, 0], ["Ca", "3g", 0.7531, 0, 0.5], ["Si", "1a", 0, 0, 0], ["Bi", "2d", "1/3", "2/3", 0.5]], "relaxed_in": "r²SCAN+rVV10", "starting_structure": "a calculated one from the Alexandria database"}, "ground_state": {"method": "r²SCAN+rVV10", "program": "dft", "energy_above_hull_meV_per_atom": 57, "magnetic_order": "ferromagnetic", "kind_of_order_is_decided_in_this_method": false}, "notes_on_the_results": {"notes": ["The anisotropy is not settled, since the spins' response to spin–orbit coupling could not be solved.", "The remaining notes are on the crystal's structure and ground state.", "DFT often gives a metal weak moments that the real one lacks, so this one's may not be real."]}, "run_times": {"this_calculation": ["r²SCAN single point with force-theorem magnetic anisotropy, stopped by an error (9 atoms, 200 k-points, spin-polarised): 59 s on 16 vCPUs (AMD EPYC)."]}}